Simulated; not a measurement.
{"formula": "MnFePt6", "space_group": "P4/mmm", "property": "orbital make-up of the electronic states", "method": {"name": "r²SCAN, with Löwdin's projections of the states", "program": "our DFT code", "known_error": "In our tests on 61 crystals, our DFT code and VASP agreed within 0.05 eV on a centre and 1 point on a share nine times in ten, but another choice of orbitals often changes a share by 10 to 60% of itself, and typically moves a centre by 0.1 eV, or by 0.3 for an early metal's d and 0.7 for a metal's p."}, "notes": ["Our DFT code projects the states on free atoms' orbitals, made orthogonal by Löwdin's method, and our own script averages over energy, so counts and shares are approximate.", "A shell's centre is the mean energy of the middle 80% of its filled states, over all its element's atoms, and its marks are the means around their 10% and 90% points. Its count includes its share of the bonds, so a formally empty shell has one too.", "Energies are from the Fermi level, and states are counted down to −12 eV. A shell may have gaps between its marks, so its centre is a mean and needn't be a level. Weight in a distant band can pull a mark far out, and the centre too.", "Densities of states are of both spins, and are converged to about 5%, except beside narrow peaks and in dips. Those at the Fermi level are averaged over about 0.1 eV, so beside a steep edge they take in its tail.", "The rest of the states lies in shells that aren't named, such as most elements' outer s, or in no orbital, as between the atoms. Most metals' empty p shells aren't projected on, so their neighbours' counts and shares take in part of that weight.", "These states are calculated without spin–orbit coupling, which would split Pt 5d.", "The remaining notes are on the crystal's structure and ground state.", "r²SCAN can give a metal moments that are too large, or that the real one lacks, and can choose the wrong order."], "structure": {"cell": {"a": 3.896, "c": 7.818}, "sites": [["Mn", "1a", 0, 0, 0], ["Fe", "1b", 0, 0, 0.5], ["Pt", "1c", 0.5, 0.5, 0], ["Pt", "1d", 0.5, 0.5, 0.5], ["Pt", "4i", 0, 0.5, 0.2539]], "relaxed_in": "r²SCAN", "starting_structure": "a calculated one from the Alexandria database"}, "values": {"filled_shells": {"Mn 3d": {"electrons_per_atom": 5.5, "centre_eV": -2.92, "lower_mark_eV": -5.2, "upper_mark_eV": -1.1}, "Fe 3d": {"electrons_per_atom": 6.4, "centre_eV": -4.22, "lower_mark_eV": -6.2, "upper_mark_eV": -1.4}, "Pt 5d": {"electrons_per_atom": 9.0, "centre_eV": -3.58, "lower_mark_eV": -6.1, "upper_mark_eV": -1.1}}, "states_at_the_fermi_level_per_eV_per_atom": 0.62, "mean_states_per_eV_per_atom_in_ranges_from_the_fermi_level": {"−1.5 to 0 eV": 0.97, "−0.3 to 0 eV": 0.66, "0 to 0.3 eV": 0.59, "0 to 1.5 eV": 0.65}, "shares_at_the_fermi_level_percent": {"Pt 5d": 78, "Fe 3d": 8, "Mn 3d": 3, "the rest": 11}, "states_at_the_fermi_level_per_eV_per_atom_of_its_element": {"Mn 3d": 0.13, "Fe 3d": 0.42, "Pt 5d": 0.64}}, "ground_state": {"method": "r²SCAN", "program": "our DFT code", "energy_above_hull_meV_per_atom": 0, "magnetic_order": "ferromagnetic"}, "notes_on_the_results": {"notes": ["Within 1.5 eV of the Fermi level the density of states, per eV and atom and averaged over about 0.1 eV, is highest (1.48) at −1.20 eV. Within 1.5 eV of the Fermi level it is lowest (0.24) at the upper end of that range."]}, "run_times": {"this_property": ["Our DFT code, r²SCAN single point with density of states (8 atoms, 405 k-points, 2,601-point k-mesh for the density of states, spin-polarised): 31 s on 16 vCPUs (AMD EPYC)."]}}